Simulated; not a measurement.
{"formula": "La2Co3NiAs4", "space_group": "P-4m2", "property": "magnetic ground state among collinear orders", "method": {"name": "r²SCAN", "program": "dft", "known_error": "On metals of V to Ni other than oxides and halides in our tests, it told rightly whether a magnet has a net moment or is an antiferromagnet in 82 of 96, made strong magnets' net moments 14% too large on average, and gave moments to 13 of 22 that have no magnetic order. Its competing phases and elements may have used any of our builds. Put on one zero, their energies agreed within 0.13 meV per atom in nine of ten, but about one magnetic run in fifty ended in another state."}, "notes": ["The moments are spins alone, and a site's is that within a sphere whose radius is about 0.4 of its atom's shortest bond.", "A label such as Co1 counts that element's sites, in the structure's order.", "r²SCAN puts the magnetic metals Cr, Fe and Co too low in energy beside many of their compounds, so one that has been made can seem unstable, most of all where that element is among its competing phases.", "Plain r²SCAN's moments in the antiferromagnetic metals that we tested were about right where the measured ones are large, but 1 to 2 μB too high where those are about 2 μB or less. Plain r²SCAN also gives moments, small or large, to many metals that have no magnetic order."], "caution": "Some of these results are doubtful; see the notes after them.", "values": {"magnetic_order": "antiferromagnetic", "kind_of_order_is_decided_in_this_method": false, "net_moment_μB_per_formula_unit": 0.0, "site_moments_μB": {"Co1": [1.46, -1.46], "Co2": [0.08, -0.08], "Ni": [0.31, -0.31]}, "list_of_orders": [{"order": "the ground state's order (spins opposed in none of the Co1–Co1 pairs at 4.21 Å and all at 9.48 Å)", "energy_meV_per_magnetic_atom": -2.5}, {"order": "spins opposed in none of the Co1–Co1 pairs at 4.21 Å and half at 9.48 Å", "energy_meV_per_magnetic_atom": -2.2}, {"order": "parallel spins", "energy_meV_per_magnetic_atom": 0}, {"order": "spins opposed in all of the Co1–Co1 pairs at 4.21 Å and all at 9.48 Å", "energy_meV_per_magnetic_atom": 46}]}, "structure": {"cell": {"a": 4.21, "c": 9.484}, "sites": [["La", "2g", 0, 0.5, 0.2514], ["Co", "1a", 0, 0, 0], ["Co", "2g", 0, 0.5, 0.61], ["Ni", "1b", 0.5, 0.5, 0], ["As", "1c", 0.5, 0.5, 0.5], ["As", "1d", 0, 0, 0.5], ["As", "2g", 0, 0.5, 0.8648]], "relaxed_in": "r²SCAN", "starting_structure": "a calculated one from the Alexandria database"}, "ground_state": {"method": "r²SCAN", "program": "dft", "energy_above_hull_meV_per_atom": 51}, "notes_on_the_results": {"notes": ["By their coarse meshes of k-points, the list's energies can be several meV off.", "The magnetic order is undecided, since the lowest states are too close to rank with confidence. One of them has a net moment of 1.4 μB per formula unit, and the values are for another. Spins are parallel out to 9.41 Å, and opposed in all of the Co1–Co1 pairs at 9.48 Å and in all at 10.38 Å. The spins form alternating (001) layers, 9.5 Å apart.", "This is the lowest state found from ten collinear starts. The list's distances and energies, per magnetic atom, are from rougher runs with fewer k-points, on the structure relaxed from parallel spins. With the full k-points, and relaxed only where that promised a gain, this state lies 3.4 meV per magnetic atom below parallel spins. Relaxing this order promised next to no gain, so its structure is the one to which the parallel start relaxed. The list leaves out further states, from +47 up. The atoms that count as magnetic here are 1/3 of the Co."]}}